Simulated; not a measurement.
{"formula": "Zr5Sn3Si", "space_group": "P6_3/mcm", "property": "surface energy and work function", "of": {"face": "(1 0 -1 1)", "termination": "half a plane of Zr2Si, with Sn at 0.67 Å beneath it as cut"}, "method": {"name": "r²SCAN on a slab", "program": "dft", "known_error": "In our r²SCAN tests, work functions were 0.2 eV too low on average and up to 0.7 (37 faces of 16 crystals), and five elements' mean surface energies within 21% of measurement; compounds' are untested."}, "notes": ["The surface stress is rough: in our test on one face of a metal, it went from 0.8 to 1.9 N/m with the mesh and the thickness.", "The cut leaves half of one plane on each side, and a face that ends in a whole plane can have very different values.", "The cut breaks 20.5 Zr–Sn (3.01 to 3.17 Å), 19.3 Zr–Zr (2.94 to 3.69 Å), 3.6 Sn–Sn (3.46 Å) and 3.6 Zr–Si (2.67 Å) bonds per nm², for the two new faces together.", "The slab is bare and stoichiometric. A learned potential (PET-OMat) chose its cut and starting positions, from which r²SCAN relaxed it. A reconstruction may have been missed, and no other thickness was tried.", "The values leave out spin–orbit coupling."], "values": {"surface_energy_J_per_m2": 1.73, "work_function_eV": 3.81, "tensile_surface_stress_averaged_over_directions_N_per_m": 1.3, "outer_atoms_move_out_from_slab_middle_A": {"Zr": -0.33, "Si": 0.23}}, "structure": {"cell": {"a": 8.677, "c": 5.875}, "sites": [["Zr", "4d", "1/3", "2/3", 0], ["Zr", "6g", 0.2575, 0, 0.25], ["Sn", "6g", 0.6051, 0, 0.25], ["Si", "2b", 0, 0, 0]], "relaxed_in": "r²SCAN", "starting_structure": "a calculated one from the Materials Project", "slab": {"atoms": 108, "thickness_A": 13.9, "surface_cell": {"a": 10.48, "b": 16.14, "gamma": 78.2}}}, "ground_state": {"method": "r²SCAN", "program": "dft", "energy_above_hull_meV_per_atom": 0, "magnetic_order": "none"}, "notes_on_the_results": {"notes": ["Another cut of this face gives 1.74 J/m², as the mean of its two sides."]}, "run_times": {"this_property": ["The learned potential PET-OMat, first guess at the structure, which DFT may not use (18 atoms): 9 s on 4 vCPUs (Intel Xeon).", "The learned potential PET-OMat, screening and relaxations of candidate slabs, 4 runs: from 54 s (at most 112 atoms, 1 face) to 4.2 min (at most 112 atoms, 11 faces) on 16 vCPUs, summing to 8.2 min.", "r²SCAN relaxation in a fixed cell, 6 runs (cell with vacuum): from 32 s (36 atoms, 25 k-points, 5 steps) to 5.3 min (108 atoms, 12 k-points, 8 steps) on 16 vCPUs (AMD EPYC), summing to 13 min.", "r²SCAN single point, 11 runs: from 21 s (18 atoms, 588 k-points) to 4.4 min (108 atoms, 24 k-points, cell with vacuum) on 16 vCPUs (AMD EPYC), summing to 17 min.", "Together these used 10 vCPU-hours.", "These runs were for 6 cuts of its faces together."]}}